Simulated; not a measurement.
{"fragment": "(CH3)3CNH2", "formula": "C4H11N", "covered_by": "CH3*, 6 in the cell, or 5.9 a nm²", "face": "Ru(0001)", "about": "Part of a network of reactions for the thermal atomic layer deposition of Ru on itself. The slab was cut from the crystal at rev-vdW-DF2's lattice (a = 2.711, c = 4.276 Å), and is 6.4 Å thick, with its lowest 50% of atoms held. In rev-vdW-DF2's tests of this slab with Cl, CO and an adatom, a finer k-mesh than the energies' moved an energy of adsorption by up to 0.01 eV (0.5%), a wider cell (where the site was the same) by 0.01 eV (0.6%), and more held layers by 0.07 eV (3.3%), where the percentages are of those energies' mean size.", "method": "Plane-wave PAW DFT in our DFT code. rev-vdW-DF2 made the structures and vibrations, from starts that learned potentials proposed, and r²SCAN+rVV10, optB88-vdW and RPBE are single points on those structures. optB88-vdW is close kin to rev-vdW-DF2, so their agreement shows little. RPBE has no dispersion, so it binds large fragments too weakly, to the slab and to each other. A star marks what is adsorbed. Energies are electronic, with no zero-point energy unless they say so. PET-MAD ran with D3 dispersion. The slab is Ru64, with its lowest 32 atoms held, in a cell of 1.02 nm² by 25 Å, with a dipole correction. Its k-mesh is 2×2 shifted for structures and 3×3 shifted for energies, which are extrapolated from a Gaussian smearing of 0.2 eV. Each energy had a search for lower electronic states. rev-vdW-DF2's also tested for a magnet, and the other methods have spin only where it found one. In a bond or a structure the slab's atoms are marked (s) and the layer's (l), and z is from the slab's highest atom under the layer alone. Atoms count as bonded within 1.22 times the sum of their covalent radii plus 0.1 Å, and hollows of different stacking aren't told apart. Wavenumbers are with the slab held still, so by the reduced mass the stretch of a bond to one of its atoms is too low, by up to about half where that atom is much the lighter. The layer is held still too, so the stretch of a heavy atom's bond to one of its light atoms can be several times too low. The layer's copies are spectators, and whatever the equation names is added to them. Every structure has that same count, which stay whole on the slab but are arranged anew, and its energy is taken against the layer alone, as its own search arranged it, which needn't be the lowest way. What is added can squeeze the spectators into the rest of a small cell, which can cost more than on a wide face at this coverage. Only a metal atom that is added, bare or in a complex, may bond to spectators, and not if one of its ligands is their like. Any other bond to one counts as another species, and so as another step. Whether such a layer would form, or last at a process's temperature, isn't tested here.", "the_layer_alone_in_rev-vdW-DF2": {"copies_by_their_bonds": {"C to 3 Ru": 4, "C to 2 Ru": 2}}, "known_errors": ["Against 9 binding energies of H, O and small molecules on Ru, Rh and Ir, derived from measurements, the mean absolute error was 0.33 eV (29% of the mean size) in rev-vdW-DF2, 0.49 (43%) in r²SCAN+rVV10, 0.33 (29%) in optB88-vdW and 0.29 (25%) in RPBE. In rev-vdW-DF2, all of them were too strong. RPBE's error is mostly that of NH₃ and two alkanes, which it binds too weakly or not at all. In rev-vdW-DF2, 7 differences between them of over 0.2 eV (0.61 on average) were 25% off, and 100% had the right sign. So rev-vdW-DF2 missed our pass mark (0.2 eV and 25%, with differences under 50% off and 85% right in sign). Trends between faces are barely tested. No measured case had a halogen, a precursor or a large ligand, or was on Mo or a compound.", "That check is of clean faces. Among spectators only two values were checked, water's binding among O on Ru and CO's barrier to burning among O on Rh (with 0.44 of a layer, against the measured 0.5), and the mean absolute error was 0.18 eV (20% of the mean size) in rev-vdW-DF2, 0.33 (37%) in r²SCAN+rVV10, 0.18 (21%) in optB88-vdW and 0.27 (30%) in RPBE. These are too few for a pass.", "A lower arrangement may exist. A fragment that is no step's reactant has seldom had such a start.", "Of 161 random states and tops on covered faces, a search twice as long from another seed found one lower by over 0.1 eV for 29 (18%), by 1.12 eV at most, and only a higher one for 25. It found one for 1 of the 2 that had none.", "In 14 random cases with no spin in the narrower cells, VASP's r²SCAN+rVV10 gave the saddles' heights over their two ends within 0.008 eV of this program's on average (1.0% of their mean size), and 0.04 eV at worst."], "search": "The learned potential PET-MAD relaxed 72 starts, and then 32 changes to the lowest. Another learned potential relaxed the lowest again. DFT relaxed 5 of the proposed structures.", "reaction": "(CH3)3CNH2(g) → (CH3)3CNH2*", "its_energy_eV": {"covered": {"rev-vdW-DF2": -0.68, "r²SCAN+rVV10": -0.84, "optB88-vdW": -0.9, "RPBE": 0.67, "range": "1.57 eV, 203% of their mean size (0.22 eV without RPBE)", "signs": "differ, but only by RPBE's"}, "clean": {"rev-vdW-DF2": -1.44, "r²SCAN+rVV10": -1.65, "optB88-vdW": -1.48, "RPBE": -0.3}}, "rise_from_the_clean_face_eV": {"rev-vdW-DF2": 0.75, "r²SCAN+rVV10": 0.81, "optB88-vdW": 0.59, "RPBE": 0.98, "range": "0.39 eV, 50% of their mean size (0.22 eV without RPBE)", "signs": "agree"}, "in_rev-vdW-DF2": {"bonded": "N to 1 Ru", "bonded_on_the_clean_face": "N to 1 Ru", "bonds_to_the_slab_Å": {"N14–Ru(s)": [2.31]}, "own_bonds_Å": {"C1–C5": 1.53, "C5–C6": 1.54, "C5–C10": 1.52, "C5–N14": 1.51}, "bader_charge_e": 0.09, "bader_charges_e": {"C1": 0.01, "C5": 0.32, "C6": 0.01, "C10": 0.01, "N14": -0.97}, "work_function_eV": {"the_layer_alone": 3.84, "with_it": 3.47}, "wavenumbers_cm-1": "61 77 111 127 166 179 253 290 304 318 382 408 430 500 543 735 859 906 921 940 990 994 1076 1107 1178 1239 1307 1343 1348 1372 1415 1421 1436 1438 1453 1468 1555 2899 2926 2930 2968 2990 2995 3004 3007 3013 3358 3430", "to_the_nearest_spectators_Å": ["H16–H(l) 1.83", "H3–H(l) 1.89", "H15–C(l) 2.21"], "structure_Å": "C1 0.00 0.00 3.76; H2 0.74 0.32 4.51; H3 0.52 -0.21 2.82; H4 -0.45 -0.94 4.11; C5 -1.07 1.08 3.57; C6 -2.00 1.08 4.79; H7 -1.44 1.29 5.71; H8 -2.79 1.85 4.69; H9 -2.49 0.10 4.91; C10 -0.48 2.47 3.39; H11 0.08 2.53 2.44; H12 0.20 2.73 4.21; H13 -1.28 3.23 3.34; N14 -1.89 0.76 2.36; H15 -2.70 1.40 2.40; H16 -2.30 -0.17 2.48; Ru(s) -1.63 0.85 0.07; H(l) -2.64 -1.91 2.06; H(l) 1.69 1.12 2.14; C(l) -4.54 2.39 1.68"}, "run_times": ["a search for a fragment's layers with the learned potential PET-MAD (120 atoms): 2,572 s on 16 vCPUs (AMD EPYC).", "anneals by molecular dynamics, and relaxations with a learned potential, and not DFT (88 atoms): 100 s on one shared H100.", "relaxations with a learned potential, and not DFT, 2 runs (88 to 104 atoms): 2 s each on one shared H100.", "rev-vdW-DF2 relaxation of a slab in our DFT code, 9 runs (88 to 104 atoms): 51 to 256 s each on 16 vCPUs (AMD EPYC, Intel Xeon).", "rev-vdW-DF2 single point on a slab in our DFT code, with a search for lower electronic states, 4 runs (88 to 104 atoms): 25 to 416 s each on 16 vCPUs (AMD EPYC).", "a search for a fragment's poses with the learned potential PET-MAD (80 atoms): 494 s on 16 vCPUs (AMD EPYC).", "a search for a fragment's poses among spectators with the learned potential PET-MAD (104 atoms): 357 s on 16 vCPUs (AMD EPYC).", "r²SCAN+rVV10 single point on a slab in our DFT code, with a search for lower electronic states, 2 runs (88 to 104 atoms): 154 to 182 s each on 16 vCPUs (AMD EPYC).", "optB88-vdW single point on a slab in our DFT code, with a search for lower electronic states, 2 runs (88 to 104 atoms): 70 to 85 s each on 16 vCPUs (AMD EPYC).", "RPBE single point on a slab in our DFT code, with a search for lower electronic states, 2 runs (88 to 104 atoms): 59 to 62 s each on 16 vCPUs (AMD EPYC).", "rev-vdW-DF2 force constants of an adsorbate by finite differences in our DFT code, 3 runs (104 atoms): 808 to 1,207 s each on 16 vCPUs (Intel Xeon)."]}